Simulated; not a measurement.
{"formula": "FePd4CuGa2", "space_group": "P4/mmm", "property": "electric field gradients and quadrupole couplings", "method": {"name": "r²SCAN", "program": "our DFT code", "known_error": "In our tests on 74 crystals, none a known magnet or with a U, 83 quadrupole couplings lay typically 10% from the measured ones, but small ones can be far off, and in four salts with nearly degenerate d orbitals Fe's Mössbauer splittings were mostly 1.6 to 3 times too large."}, "notes": ["The gradients are for atoms at rest. Vzz is the tensor's principal value of largest size. A coupling is the size of eQVzz/h, for the isotope's tabulated quadrupole moment Q (Stone, IAEA, INDC(NDS)-0833, 2021). A site's number counts its element's sites in the structure's order.", "The gradient at Pd is what is left of large parts that cancel. In our repeats of gradients over 0.3 × 10²¹ V/m² that passed our other checks, our DFT code's and VASP's sizes differed by over a quarter at 3 of 36 sites of Pd and 12 of 55 of Pt.", "The gradients are those of the magnetic state, whose order, uneven filling of the orbitals or slight distortion can give a site a gradient or an asymmetry that the structure's symmetry forbids. Where it makes a site's atoms differ, the largest is given. An NQR line leaves out the hyperfine field of that order, which would split it.", "The remaining notes are on the crystal's structure and ground state.", "r²SCAN puts the magnetic metals Cr, Fe and Co too low in energy beside many of their compounds, so one that has been made can seem unstable, most of all where that element is among its competing phases.", "r²SCAN can give a metal moments that are too large, or that the real one lacks, and can choose the wrong order."], "caution": "Some of these results are doubtful; see the notes after them.", "structure": {"cell": {"a": 4.433, "c": 5.668}, "sites": [["Fe", "1a", 0, 0, 0], ["Pd", "4i", 0, 0.5, 0.2485], ["Cu", "1d", 0.5, 0.5, 0.5], ["Ga", "1b", 0, 0, 0.5], ["Ga", "1c", 0.5, 0.5, 0]], "relaxed_in": "r²SCAN", "starting_structure": "a calculated one from the Open Quantum Materials Database"}, "values": {"sites": {"Fe": {"Vzz_1e21_V_per_m2": 1.29, "asymmetry": 0.0}, "Pd": {"Vzz_1e21_V_per_m2": 2.33, "asymmetry": 0.71, "isotope": "105Pd", "quadrupole_coupling_size_MHz": 37.2, "highest_NQR_line_MHz": 10.3}, "Cu": {"Vzz_1e21_V_per_m2": 1.53, "asymmetry": 0.0, "Vzz_axis": "along c (towards a neighbouring Ga)", "isotope": "63Cu", "quadrupole_coupling_size_MHz": 8.15, "highest_NQR_line_MHz": 4.07}, "Ga1": {"Vzz_1e21_V_per_m2": 0.01}, "Ga2": {"Vzz_1e21_V_per_m2": 1.69, "asymmetry": 0.0, "isotope": "69Ga", "quadrupole_coupling_size_MHz": 6.98, "highest_NQR_line_MHz": 3.49}}}, "ground_state": {"method": "r²SCAN", "program": "our DFT code", "energy_above_hull_meV_per_atom": 61, "magnetic_order": "antiferromagnetic", "kind_of_order_is_decided_in_this_method": false}, "notes_on_the_results": {"notes": ["By Löwdin's projections, Cu's d orbitals hold 9.78 electrons, and dxy + dx²−y² − (dxz + dyz)/2 − dz² is +0.02, with z along the axis of Vzz. These counts move charge from anions to cations, so they compare only between sites with like neighbours, and to about 0.03 electron. A positive imbalance makes Vzz more positive, but uneven p orbitals, which aren't counted, often outweigh it.", "At Fe, Pd, Ga1 and Ga2, a coarser mesh of k-points may change the gradient by up to a quarter, or by 0.04 × 10²¹ V/m² where it is small.", "At Ga1 the asymmetry comes out as 0.00, and 69Ga's coupling and highest NQR line as 0.027 and 0.014 MHz. Only Vzz is given as a value, and it shows only that the gradient is near zero, since in a metal so small a one may be mostly the k-mesh's noise.", "The remaining notes are on the crystal's structure and ground state.", "The magnetic order is undecided, since the lowest states are too close to rank with confidence."]}, "run_times": {"this_property": ["Our DFT code, r²SCAN single point with electric field gradients, 2 runs (16 atoms, spin-polarised): 22 s (384 k-points) and 36 s (784 k-points) on 16 vCPUs (AMD EPYC).", "Our DFT code, r²SCAN single point (16 atoms, 384 k-points, spin-polarised): 34 s on 16 vCPUs (AMD EPYC).", "Together these used 25 vCPU-minutes."]}}